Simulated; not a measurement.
{"step": "chain-C6* → 2 CCC*", "abbreviations": {"chain-C6": "a chain of bare carbon atoms, C6"}, "face": "Al₃Sc(111)", "about": "Part of a survey of atoms and small clusters of C, B, Si and P, some with N or O, which a precursor or co-reactant might leave in the thermal atomic layer deposition of Al3Sc on itself. The slab was cut from the crystal at rev-vdW-DF2's lattice (a = 4.094 Å), and is 7.3 Å thick, with its lowest 50% of atoms held and Al and Sc outermost. In rev-vdW-DF2 it had the lowest surface energy of 9 endings of 5 low-index faces that aren't polar, each in its smallest cell, at chemical potentials midway between those of the film's equilibria with its two neighbouring solids. In rev-vdW-DF2's tests of this slab with Cl, CO and an adatom, a finer k-mesh than the energies' moved an energy of adsorption by up to 0.03 eV (2.3%), a wider cell (where the site was the same) by 0.04 eV (2.8%), and more held layers by 0.11 eV (7.6%), where the percentages are of those energies' mean size.", "method": "Plane-wave PAW DFT in our DFT code. rev-vdW-DF2 made the structures and vibrations, from starts that learned potentials proposed, and r²SCAN+rVV10, optB88-vdW and RPBE are single points on those structures. optB88-vdW is close kin to rev-vdW-DF2, so their agreement shows little, and RPBE has no dispersion, so it binds large fragments too weakly. A star marks what is adsorbed. Each fragment is alone in its cell on a clean face, where a film that grows is crowded and rough. Energies are electronic, with no zero-point energy unless they say so. The slab is Al48Sc16, with its lowest 32 atoms held, in a cell of 1.16 nm² by 22.5 Å, with a dipole correction. Its k-mesh is 2×2 shifted for structures and 3×3 shifted for energies, which are extrapolated from a Gaussian smearing of 0.2 eV. Each energy had a search for lower electronic states. rev-vdW-DF2's also tested for a magnet, and the other methods have spin only where it found one. Wavenumbers are with the slab held still, so by the reduced mass the stretch of a bond to one of its atoms is too low, by up to about half where that atom is much the lighter. Reactants and products are each at their lowest found, and apart, from runs that aren't among those timed here. Atoms count as bonded within 1.22 times the sum of their covalent radii plus 0.1 Å, and hollows of different stacking aren't told apart.", "search": "The learned potential PET-MAD began 18 scans and 40 guesses with the bonds half made, and refined the lowest, which it also tried at 24 other places. Another learned potential climbed from 32 copies of the lowest tops. DFT tried 4 of the lowest paths, and a lower one may exist. Moves between sites and conformers are taken to be faster than the step. One calculator jumped between all these structures, which is the likely cause of any warning on its trajectory's energy.", "known_errors": ["Against 15 barriers of small molecules on Ru, Rh, Ir and NiAl, derived from measurements (three are those of functionals that match molecular beams, one of them RPBE), the mean absolute error was 0.41 eV (46% of the mean size) in rev-vdW-DF2, 0.50 (55%) in r²SCAN+rVV10, 0.35 (39%) in optB88-vdW and 0.16 (18%) in RPBE. On average rev-vdW-DF2 put the 7 from the gas 0.56 eV (77%) too low, the 5 splittings on the surface 0.29 eV (31%) too low and the 3 recombinations 0.28 eV (22%) too high. In rev-vdW-DF2, 29 differences between them of over 0.2 eV (0.87 on average) were 58% off, and 86% had the right sign. So rev-vdW-DF2 missed our pass mark (0.2 eV and 25%, with differences under 50% off and 85% right in sign). RPBE met it. Trends between faces are barely tested. No measured case had a halogen, a precursor or a large ligand, or was on Mo or a silicide.", "No measured case had B, Si, P, a bare cluster or a C–C scission, and the error in an energy of formation grows with each atom.", "A random 162 steps were searched again on PET-MAD alone, about three times as hard and from another seed. In rev-vdW-DF2 its top was over 0.1 eV lower (about 14% of a typical barrier) in 24, and that much higher in 11. Only 10 of the lower ones were converged saddles that lead to the products, and those were at most 0.5 eV lower.", "As a test of the program alone, VASP made r²SCAN+rVV10 single points on the same structures for 1099 steps of smaller fragments without spin. Its barriers differed from our DFT code's by a mean 0.004 eV (0.6% of their mean size), and by at most 0.03."], "outcome": "The top is a saddle that was converged on DFT's forces, with a negative curvature along its mode. DFT relaxations from its two sides gave the structures before and after it. Those could stop at 0.05 eV/Å, so either may be a shelf and no true minimum.", "top_above_the_reactants_eV": {"rev-vdW-DF2": 1.42, "r²SCAN+rVV10": 1.47, "optB88-vdW": 1.37, "RPBE": 1.54, "range": "0.17 eV, 12% of their mean size (0.10 eV without RPBE)"}, "reaction_energy_eV": {"rev-vdW-DF2": -0.13, "r²SCAN+rVV10": -0.1, "optB88-vdW": -0.27, "RPBE": -0.02, "range": "0.25 eV, 192% of their mean size (0.17 eV without RPBE)", "signs": "too near zero to tell"}, "rates": {"about": "By transition-state theory, at kT/h over the highest in free energy of the top and the two sides, with no tunnelling, diffusion or count of equivalent paths. Where two fragments meet, a constant is per site, and is to be multiplied by both coverages. The adsorbate's atoms vibrate harmonically on a rigid slab, with imaginary modes and those under 50 cm⁻¹ raised to that, which understates the entropy of what is loosely bound.", "°C": [200, 300, 400], "forward": {"rev-vdW-DF2_zero_point_change_to_the_top_eV": -0.07, "rev-vdW-DF2_prefactor_over_the_top_at_300_°C_per_s": "6.8e+12", "log10_rate_constant_per_s": {"rev-vdW-DF2": [-1.6, 1.0, 2.8], "r²SCAN+rVV10": [-2.1, 0.6, 2.4], "optB88-vdW": [-1.0, 1.4, 3.2], "RPBE": [-2.9, -0.1, 1.8], "range": [1.9, 1.5, 1.4], "range_without_RPBE": [1.1, 0.8, 0.8]}}, "backward": {"rev-vdW-DF2_zero_point_change_to_the_top_eV": -0.05, "rev-vdW-DF2_prefactor_over_the_top_at_300_°C_per_s": "1.3e+13", "log10_rate_constant_per_s": {"rev-vdW-DF2": [-3.0, -0.1, 1.9], "r²SCAN+rVV10": [-3.2, -0.3, 1.8], "optB88-vdW": [-3.9, -0.9, 1.3], "RPBE": [-3.2, -0.3, 1.8], "range": [0.9, 0.8, 0.6], "range_without_RPBE": [0.9, 0.8, 0.6]}}}, "in_rev-vdW-DF2": {"apart": {"chain-C6*": "C to 2 Al and 1 Sc (×2); C to 1 Sc (×2); C to 1 Al and 1 Sc; C to 1 Al", "CCC*": "C to 2 Al and 1 Sc (×2); C to 1 Sc"}, "along_the_path": {"before": {"eV_against_the_top_on_the_structures_mesh": -1.03, "parting_C3–C4_Å": 1.42, "bonded": "C to 2 Al and 1 Sc (×2); C to 1 Al; C to 1 Al and 1 Sc (×2); C to 1 Sc"}, "top": {"eV_against_the_top_on_the_structures_mesh": 0.0, "parting_C3–C4_Å": 2.06, "bonded": "C to 2 Al and 1 Sc (×3); C to 1 Al; C to 1 Al and 1 Sc (×2)"}, "after": {"eV_against_the_top_on_the_structures_mesh": -0.64, "parting_C3–C4_Å": 3.36, "bonded": "C to 2 Al and 1 Sc (×3); C to 1 Al; C to 1 Al and 1 Sc (×2)"}}, "at_the_top": {"bonds_to_the_slab_Å": {"C1–Al(s)": [2.11, 2.17], "C1–Sc(s)": [2.18], "C2–Al(s)": [2.06], "C3–Al(s)": [2.15, 2.18], "C3–Sc(s)": [2.23], "C4–Al(s)": [2.0], "C4–Sc(s)": [2.35], "C5–Sc(s)": [2.25], "C5–Al(s)": [2.52], "C6–Al(s)": [1.96, 2.09], "C6–Sc(s)": [2.4]}, "own_bonds_Å": {"C1–C2": 1.32, "C2–C3": 1.34, "C4–C5": 1.34, "C5–C6": 1.32}, "bader_charge_e": -5.04, "bader_charges_e": {"C1": -1.09, "C2": -0.57, "C3": -0.94, "C4": -0.72, "C5": -0.47, "C6": -1.24}, "work_function_eV": {"clean": 4.43, "with_it": 4.75}, "d_band_centre_of_the_bonded_atoms_when_clean_eV": 1.95, "largest_move_of_a_slab_atom_Å": 0.39, "wavenumbers_cm-1": "406i 204 254 285 319 320 340 363 391 401 437 528 584 602 1187 1192 1556 1654", "structure_Å": "C1 0.00 0.00 1.17; C2 -0.56 1.16 1.46; C3 -1.35 2.20 1.16; C4 -3.34 1.82 1.54; C5 -3.99 2.98 1.65; C6 -4.42 4.17 1.26; Sc(s) 0.12 -1.74 -0.14; Al(s) 1.67 0.76 0.12; Al(s) -1.44 0.61 -0.32; Sc(s) -2.75 3.27 -0.21; Al(s) 0.14 3.36 0.11; Al(s) -4.24 0.53 0.31; Al(s) -5.86 3.32 0.00; Al(s) -4.30 5.82 0.21"}}, "run_times": ["a search for a fragment's poses with the learned potential PET-MAD (70 atoms): 701 s on 16 vCPUs (Intel Xeon).", "a search for a step's saddles with the learned potential PET-MAD (70 atoms): 353 s on 16 vCPUs (Intel Xeon).", "rev-vdW-DF2 search for a saddle and its ends in our DFT code, with the learned potential PET-MAD choosing the steps, 2 runs (70 atoms): 304 to 441 s each on 16 vCPUs (AMD EPYC).", "rev-vdW-DF2 relaxation of a slab in our DFT code (64 atoms): 17 s on 16 vCPUs (AMD EPYC).", "rev-vdW-DF2 single point on a slab in our DFT code, with a search for lower electronic states, 3 runs (64 to 70 atoms): 12 to 170 s each on 16 vCPUs (AMD EPYC, Intel Xeon).", "r²SCAN+rVV10 single point on a slab in our DFT code, with a search for lower electronic states, 2 runs (64 to 70 atoms): 69 to 82 s each on 16 vCPUs (AMD EPYC, Intel Xeon).", "optB88-vdW single point on a slab in our DFT code, with a search for lower electronic states, 2 runs (64 to 70 atoms): 29 to 48 s each on 16 vCPUs (AMD EPYC, Intel Xeon).", "RPBE single point on a slab in our DFT code, with a search for lower electronic states, 2 runs (64 to 70 atoms): 25 to 39 s each on 16 vCPUs (AMD EPYC, Intel Xeon).", "searches for saddles and their ends with a learned potential, and not DFT (70 atoms): 14 s on one shared H100.", "rev-vdW-DF2 force constants of an adsorbate by finite differences in our DFT code (70 atoms): 310 s on 16 vCPUs (AMD EPYC)."]}